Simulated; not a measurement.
{"step": "acac* + O* → CH3C(O)CC(CH3)O* + OH*", "abbreviations": {"acac": "acetylacetonate, C5H7O2"}, "face": "Ir(211)", "about": "Part of a network of reactions for the thermal atomic layer deposition of Ir on itself. The slab was cut from the crystal at rev-vdW-DF2's lattice (a = 3.859 Å), and is 8.5 Å thick, with its lowest 50% of atoms held. It has (111) terraces three atoms wide, between (100) steps. In rev-vdW-DF2's tests of this slab with Cl, CO and an adatom, a finer k-mesh than the energies' moved an energy of adsorption by up to 0.008 eV (0.4%), a wider cell (where the site was the same) by 0.009 eV (0.5%), and more held layers by 0.02 eV (1.2%), where the percentages are of those energies' mean size.", "method": "Plane-wave PAW DFT in our DFT code. rev-vdW-DF2 made the structures and vibrations, from starts that learned potentials proposed, and r²SCAN+rVV10, optB88-vdW and RPBE are single points on those structures. optB88-vdW is close kin to rev-vdW-DF2, so their agreement shows little, and RPBE has no dispersion, so it binds large fragments too weakly. A star marks what is adsorbed. Each fragment is alone in its cell on a clean face, where a film that grows is crowded and rough. Energies are electronic, with no zero-point energy unless they say so. The slab is Ir72, with its lowest 36 atoms held, in a cell of 1.09 nm² by 27.5 Å, with a dipole correction. Its k-mesh is 2×2 shifted for structures and 3×3 shifted for energies, which are extrapolated from a Gaussian smearing of 0.2 eV. Each energy had a search for lower electronic states. rev-vdW-DF2's also tested for a magnet, and the other methods have spin only where it found one. Wavenumbers are with the slab held still, so by the reduced mass the stretch of a bond to one of its atoms is too low, by up to about half where that atom is much the lighter. Reactants and products are each at their lowest found, and apart, from runs that aren't among those timed here. Atoms count as bonded within 1.22 times the sum of their covalent radii plus 0.1 Å, and hollows of different stacking aren't told apart.", "search": "The learned potential PET-MAD began 18 scans and 40 guesses with the bonds half made, and refined the lowest, which it also tried at 24 other places. Another learned potential climbed from 32 copies of the lowest tops. DFT tried 4 of the lowest paths, and a lower one may exist. Moves between sites and conformers are taken to be faster than the step. One calculator jumped between all these structures, which is the likely cause of any warning on its trajectory's energy.", "known_errors": ["Against 15 barriers of small molecules on Ru, Rh, Ir and NiAl, derived from measurements (three are those of functionals that match molecular beams, one of them RPBE), the mean absolute error was 0.41 eV (46% of the mean size) in rev-vdW-DF2, 0.50 (55%) in r²SCAN+rVV10, 0.35 (39%) in optB88-vdW and 0.16 (18%) in RPBE. On average rev-vdW-DF2 put the 7 from the gas 0.56 eV (77%) too low, the 5 splittings on the surface 0.29 eV (31%) too low and the 3 recombinations 0.28 eV (22%) too high. In rev-vdW-DF2, 29 differences between them of over 0.2 eV (0.87 on average) were 58% off, and 86% had the right sign. So rev-vdW-DF2 missed our pass mark (0.2 eV and 25%, with differences under 50% off and 85% right in sign). RPBE met it. Trends between faces are barely tested. No measured case had a halogen, a precursor or a large ligand, or was on Mo or a silicide.", "A random 162 steps were searched again on PET-MAD alone, about three times as hard and from another seed. In rev-vdW-DF2 its top was over 0.1 eV lower (about 14% of a typical barrier) in 24, and that much higher in 11. Only 10 of the lower ones were converged saddles that lead to the products, and those were at most 0.5 eV lower.", "As a test of the program alone, VASP made r²SCAN+rVV10 single points on the same structures for 1099 steps of smaller fragments without spin. Its barriers differed from our DFT code's by a mean 0.004 eV (0.6% of their mean size), and by at most 0.03."], "outcome": "The top is a saddle that was converged on DFT's forces, with a negative curvature along its mode. DFT relaxations from its two sides gave the structures before and after it. Those could stop at 0.05 eV/Å, so either may be a shelf and no true minimum.", "top_above_the_reactants_eV": {"rev-vdW-DF2": 1.92, "r²SCAN+rVV10": 2.01, "optB88-vdW": 1.88, "RPBE": 2.28, "range": "0.40 eV, 20% of their mean size (0.13 eV without RPBE)"}, "reaction_energy_eV": {"rev-vdW-DF2": -0.09, "r²SCAN+rVV10": -0.12, "optB88-vdW": -0.11, "RPBE": -0.2, "range": "0.11 eV, 85% of their mean size (0.03 eV without RPBE)", "signs": "agree"}, "rates": {"about": "By transition-state theory, at kT/h over the highest in free energy of the top and the two sides, with no tunnelling, diffusion or count of equivalent paths. Where two fragments meet, a constant is per site, and is to be multiplied by both coverages. The adsorbate's atoms vibrate harmonically on a rigid slab, with imaginary modes and those under 50 cm⁻¹ raised to that, which understates the entropy of what is loosely bound.", "°C": [200, 300, 400], "forward": {"rev-vdW-DF2_zero_point_change_to_the_top_eV": -0.11, "rev-vdW-DF2_prefactor_over_the_top_at_300_°C_per_s": "4.0e+12", "log10_rate_constant_per_s": {"rev-vdW-DF2": [-6.7, -3.3, -0.9], "r²SCAN+rVV10": [-7.7, -4.1, -1.6], "optB88-vdW": [-6.3, -3.0, -0.6], "RPBE": [-10.5, -6.5, -3.6], "range": [4.2, 3.5, 3.0], "range_without_RPBE": [1.4, 1.1, 1.0]}}, "backward": {"rev-vdW-DF2_zero_point_change_to_the_top_eV": -0.14, "rev-vdW-DF2_prefactor_over_the_top_at_300_°C_per_s": "1.7e+12", "log10_rate_constant_per_s": {"rev-vdW-DF2": [-7.8, -4.3, -1.8], "r²SCAN+rVV10": [-9.1, -5.3, -2.7], "optB88-vdW": [-7.5, -4.0, -1.6], "RPBE": [-12.8, -8.4, -5.3], "range": [5.3, 4.4, 3.7], "range_without_RPBE": [1.6, 1.3, 1.1]}}}, "in_rev-vdW-DF2": {"apart": {"acac*": "C to 1 Ir (×2); O to 1 Ir (×2)", "O*": "O to 2 Ir", "CH3C(O)CC(CH3)O*": "O to 1 Ir (×2); C to 1 Ir", "OH*": "O to 2 Ir"}, "along_the_path": {"before": {"eV_against_the_top_on_the_structures_mesh": -0.22, "parting_C7–H8_Å": 1.14, "forming_H8–O15_Å": 2.31, "bonded": "O to 1 Ir (×2); C to 1 Ir; O to 2 Ir"}, "top": {"eV_against_the_top_on_the_structures_mesh": 0.0, "parting_C7–H8_Å": 1.32, "forming_H8–O15_Å": 1.4, "bonded": "O to 1 Ir (×2); C to 1 Ir; O to 2 Ir"}, "after": {"eV_against_the_top_on_the_structures_mesh": -0.68, "parting_C7–H8_Å": 2.26, "forming_H8–O15_Å": 0.99, "bonded": "O to 1 Ir (×2); C to 1 Ir; O to 2 Ir"}}, "at_the_top": {"bonds_to_the_slab_Å": {"O6–Ir(s)": [2.13], "C7–Ir(s)": [2.1], "O14–Ir(s)": [2.13], "O15–Ir(s)": [2.0, 2.0]}, "own_bonds_Å": {"C1–C5": 1.51, "C5–O6": 1.26, "C5–C7": 1.48, "C7–H8": 1.32, "C7–C9": 1.48, "C9–C10": 1.51, "C9–O14": 1.26}, "bader_charge_e": -1.02, "bader_charges_e": {"C1": 0.02, "C5": 0.82, "O6": -1.06, "C7": -0.28, "C9": 0.82, "C10": 0.02, "O14": -1.06, "O15": -0.89}, "work_function_eV": {"clean": 5.53, "with_it": 4.33}, "d_band_centre_of_the_bonded_atoms_when_clean_eV": -2.13, "largest_move_of_a_slab_atom_Å": 0.12, "wavenumbers_cm-1": "1090i 47 71 117 127 173 175 232 241 252 285 314 341 365 373 483 544 592 628 632 651 813 941 956 988 994 1016 1141 1152 1247 1257 1326 1340 1378 1415 1422 1443 1445 1507 2959 2965 3023 3032 3057 3060", "structure_Å": "C1 0.00 0.00 3.38; H2 0.10 0.84 4.09; H3 -0.97 -0.48 3.56; H4 0.80 -0.72 3.57; C5 0.11 0.47 1.96; O6 1.13 0.02 1.37; C7 -0.91 1.27 1.26; H8 -1.74 0.25 1.12; C9 -1.91 2.11 1.96; C10 -2.37 1.90 3.38; H11 -1.57 2.14 4.09; H12 -3.23 2.55 3.56; H13 -2.66 0.85 3.53; O14 -2.55 3.02 1.37; O15 -2.63 -0.83 1.22; Ir(s) 1.77 0.31 -0.64; Ir(s) -0.32 2.00 -0.63; Ir(s) -2.39 3.71 -0.65; Ir(s) -2.03 -2.36 0.07; Ir(s) -4.25 -0.55 0.07"}}, "run_times": ["a search for a fragment's poses with the learned potential PET-MAD (86 atoms): 823 s on 16 vCPUs (AMD EPYC).", "a search for a step's saddles with the learned potential PET-MAD (87 atoms): 1,652 s on 16 vCPUs (Intel Xeon).", "rev-vdW-DF2 search for a saddle and its ends in our DFT code, with the learned potential PET-MAD choosing the steps, 2 runs (87 atoms): 348 to 1,634 s each on 16 vCPUs (AMD EPYC, Intel Xeon).", "rev-vdW-DF2 relaxation of a slab in our DFT code (72 atoms): 37 s on 16 vCPUs (AMD EPYC).", "rev-vdW-DF2 single point on a slab in our DFT code, with a search for lower electronic states, 3 runs (72 to 87 atoms): 43 to 546 s each on 16 vCPUs (AMD EPYC).", "r²SCAN+rVV10 single point on a slab in our DFT code, with a search for lower electronic states, 2 runs (72 to 87 atoms): 234 to 302 s each on 16 vCPUs (AMD EPYC).", "optB88-vdW single point on a slab in our DFT code, with a search for lower electronic states, 2 runs (72 to 87 atoms): 76 to 102 s each on 16 vCPUs (AMD EPYC, Intel Xeon).", "RPBE single point on a slab in our DFT code, with a search for lower electronic states, 2 runs (72 to 87 atoms): 48 to 53 s each on 16 vCPUs (AMD EPYC).", "searches for saddles and their ends with a learned potential, and not DFT (87 atoms): 17 s on one shared H100.", "rev-vdW-DF2 force constants of an adsorbate by finite differences in our DFT code, 3 runs (87 atoms): 561 to 2,657 s each on 16 vCPUs (AMD EPYC, Intel Xeon)."]}